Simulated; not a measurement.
{"formula": "Sc2Cr4Ga3N3", "space_group": "C2/c", "property": "band gap", "method": {"name": "HSE06, without phonons or spin–orbit coupling", "program": "dft", "known_error": "In our tests on 44 magnetic insulators of 3d metals, HSE06 missed the measured gap, mostly an edge of absorption, by 0.7 eV on average, and was usually too wide."}, "notes": ["HSE06's band edges were sought on its k-mesh, at points where the ground state's bands lie at or near their edges, and where its own levels pointed to a narrower gap. So a place that symmetry doesn't fix is usually taken from those bands, and is only rough.", "HSE06 can open a false gap in a magnetic chalcogenide, pnictide or intermetallic compound of V, Cr, Fe, Co or Ni that is really a metal, or make a real gap far too wide: in one of our tests three times the measured one.", "Coordinates of k are in the reciprocal axes of the conventional cell.", "The remaining notes are on the crystal's structure and ground state.", "r²SCAN can choose the wrong magnetic order, or give one to a crystal that really has none."], "structure": {"cell": {"a": 9.055, "b": 5.181, "c": 13.433, "beta": 103.26}, "sites": [["Sc", "8f", 0.0494, 0.0835, 0.8994], ["Cr", "8f", 0.1122, 0.4155, 0.0865], ["Cr", "8f", 0.2218, 0.4155, 0.4135], ["Ga", "4e", 0, 0.4813, 0.25], ["Ga", "8f", 0.2165, 0.1308, 0.2501], ["N", "4c", 0.25, 0.25, 0], ["N", "8f", 0.0843, 0.2531, 0.4999]], "relaxed_in": "r²SCAN", "starting_structure": "a calculated one from the Open Quantum Materials Database"}, "values": {"band_gap_eV": 0.69, "gap_type": "indirect", "valence_top_at": "near k = (0.39, 0.54, −0.22)", "conduction_bottom_at": "near k = (0.14, 0, −0.05)", "least_direct_gap_eV": 1.04, "least_direct_gap_at": "near k = (0, 0.62, 0)"}, "ground_state": {"method": "r²SCAN", "program": "dft", "energy_above_hull_meV_per_atom": 99, "band_gap_eV": 0.36, "magnetic_order": "antiferromagnetic"}, "run_times": {"this_property": ["HSE06 single point with band energies (24 atoms, 30 k-points, bands at 12 k-points, spin-polarised): 91 s on 16 vCPUs (AMD EPYC).", "PBEsol+U single point, 6 runs (24 atoms, 9 k-points, spin-polarised): 19 to 26 s each on 4 vCPUs (Intel Xeon), summing to 2.3 min.", "PBEsol+U search for the lowest filling of the orbitals (24 atoms, 9 k-points, spin-polarised, light settings): 26 s on 4 vCPUs (Intel Xeon).", "HSE06 single point (24 atoms, 30 k-points, spin-polarised): 2.6 min on 16 vCPUs (Intel Xeon).", "Together these used 77 vCPU-minutes."]}}